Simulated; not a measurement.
{"formula": "In4SnBi", "space_group": "Pmmn", "property": "Bader charges", "method": {"name": "r²SCAN, with Bader's analysis of the density", "program": "our DFT code", "known_error": "In our tests on over 100 crystals, our DFT code's and VASP's mean charges of an element differed by 0.01 e in the median, and by about 0.3 e at most, in perchlorates, where our DFT code's match a calculation with all the electrons."}, "notes": ["Sites are numbered by element in the order of the structure's list, and are given only where an element's atoms differ by 0.05 e or more.", "A Bader charge is not an oxidation state: in a salt it's usually smaller, and in an alloy it also counts how the atoms share the space.", "Our own script averages the atoms' charges, and gives any maximum of the density on a bond between two like atoms of a non-metal or metalloid to those atoms.", "Electrons between the atoms, as in an electride, count as an atom's unless the density has a maximum there.", "The values leave out spin–orbit coupling.", "The remaining notes are on the crystal's structure and ground state.", "r²SCAN puts grey tin, the reference for Sn, about 0.1 eV per atom too far below white tin, the metal (against the real difference in Mehl et al., arXiv:2010.07168). So a metal's formation energy can be about 0.1 eV too high for each Sn atom, as our fit to measured intermetallics also finds, with a wide scatter. That changes its energy above the hull only where elemental Sn is a competing phase."], "structure": {"origin_choice": 2, "cell": {"a": 5.488, "b": 6.502, "c": 9.376}, "sites": [["In", "2a", 0.25, 0.25, 0.0766], ["In", "2a", 0.25, 0.25, 0.4101], ["In", "4e", 0.25, 0.5004, 0.758], ["Sn", "2b", 0.25, 0.75, 0.0827], ["Bi", "2b", 0.25, 0.75, 0.416]], "relaxed_in": "r²SCAN", "starting_structure": "a calculated one from the Alexandria database"}, "values": {"mean_charges_e": {"In": 0.13, "Sn": -0.2, "Bi": -0.33}, "charges_of_unlike_sites_e": {"In1": 0.04, "In2": 0.16, "In3": 0.16}, "mean_basin_volumes_Å3": {"In": 26.3, "Sn": 29.2, "Bi": 32.9}}, "ground_state": {"method": "r²SCAN", "program": "our DFT code", "energy_above_hull_meV_per_atom": 98, "magnetic_order": "none"}, "run_times": {"this_property": ["Our DFT code, r²SCAN single point with Bader charges (12 atoms, 280 k-points): 13 s on 16 vCPUs (AMD EPYC)."]}}